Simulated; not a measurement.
{"formula": "MnRu5Si4", "space_group": "P4/mmm", "property": "Mössbauer parameters", "of": {"nucleus": "99Ru"}, "method": {"name": "r²SCAN", "program": "dft", "known_error": "In our tests its isomer shifts missed 11 measured ones by 0.06 mm/s on average, of a range of 1.9."}, "notes": ["The parameters are for atoms at rest. Velocities are for the γ ray of 89.4 keV. The coupling is eQVzz, for the excited level's tabulated quadrupole moment Q of +231 mb (Stone, IAEA, INDC(NDS)-0833, 2021). A site's number counts its element's sites in the structure's order.", "The hyperfine field rests on the calculated magnetic order, leaves out its orbital and dipolar parts, which can be as large, and isn't given as a value. In our tests on two oxides, with parallel spins, it was 0.9 and 2.9 times the measured one.", "The isomer shift is against Ru metal, from the density at the nucleus by a straight line that is fitted to the measured shifts of 11 sites. Four of those are complex ions, which we calculated in salts of our own choice. We haven't compared this nucleus's calculated couplings with measured ones.", "The gradients are those of the magnetic state, whose order, uneven filling of the orbitals or slight distortion can give a site a gradient or an asymmetry that the structure's symmetry forbids.", "A range runs over a site's atoms, which the magnetic state makes differ.", "The remaining notes are on the crystal's structure and ground state.", "r²SCAN can give a metal moments that are too large, or that the real one lacks, and can choose the wrong order."], "caution": "The crystal's structure or ground state is in some doubt; see the notes after the results.", "values": {"sites": {"Ru1": {"isomer_shift_mm_per_s": -0.44, "quadrupole_coupling_mm_per_s": -0.12, "Vzz_1e21_V_per_m2": -1.55, "asymmetry": 0.0, "Vzz_axis": "along c", "contact_hyperfine_field_T": null}, "Ru2": {"isomer_shift_mm_per_s": -0.31, "quadrupole_coupling_mm_per_s": 0.19, "Vzz_1e21_V_per_m2": 2.4, "asymmetry": {"from": 0.09, "to": 0.12}, "Vzz_axis": "at 42° to its shortest bond (to Si)", "contact_hyperfine_field_T": null}, "Ru3": {"isomer_shift_mm_per_s": -0.45, "quadrupole_coupling_mm_per_s": -0.11, "Vzz_1e21_V_per_m2": -1.39, "asymmetry": 0.01, "Vzz_axis": "along c", "contact_hyperfine_field_T": null}}, "mean_isomer_shift_mm_per_s": -0.39}, "structure": {"cell": {"a": 2.916, "c": 14.809}, "sites": [["Mn", "1a", 0, 0, 0], ["Ru", "1d", 0.5, 0.5, 0.5], ["Ru", "2h", 0.5, 0.5, 0.112], ["Ru", "2h", 0.5, 0.5, 0.3051], ["Si", "2g", 0, 0, 0.201], ["Si", "2g", 0, 0, 0.4007]], "relaxed_in": "r²SCAN", "starting_structure": "a calculated one from the Alexandria database"}, "ground_state": {"method": "r²SCAN", "program": "dft", "energy_above_hull_meV_per_atom": 36, "magnetic_order": "antiferromagnetic"}, "notes_on_the_results": {"notes": ["At Ru1 the calculation gives a contact hyperfine field of size 0.0 to 0.6 T.", "At Ru2 the calculation gives a contact hyperfine field of size 8.3 T.", "At Ru3 the calculation gives a contact hyperfine field of size 1.7 to 2.1 T.", "By Löwdin's projections, Ru1's d orbitals hold 7.58 electrons, and dxy + dx²−y² − (dxz + dyz)/2 − dz² is +0.01, with z along the axis of Vzz; Ru2's d orbitals hold 7.60 electrons, and dxy + dx²−y² − (dxz + dyz)/2 − dz² is −0.01, with z along the axis of Vzz; Ru3's d orbitals hold 7.59 electrons, and dxy + dx²−y² − (dxz + dyz)/2 − dz² is +0.01, with z along the axis of Vzz. These counts move charge from anions to cations, so they compare only between sites with like neighbours, and to about 0.03 electron. A positive imbalance makes Vzz more positive, but uneven p orbitals, which aren't counted, often outweigh it.", "The remaining notes are on the crystal's structure and ground state.", "In its magnetic order, a distortion shifts atoms by up to 0.02 Å, which is averaged out in the structure that is given."]}, "run_times": {"this_property": ["r²SCAN single point with electric field gradients, 2 runs (40 atoms, spin-polarised): 70 s (120 k-points) and 2.1 min (225 k-points) on 16 vCPUs (AMD EPYC).", "r²SCAN single point (40 atoms, 192 k-points, spin-polarised): 2.8 min on 16 vCPUs (AMD EPYC).", "Together these used 97 vCPU-minutes."]}}